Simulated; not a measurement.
{"formula": "ZrTe", "space_group": "P4/nmm", "property": "band gap", "method": {"name": "HSE06, without phonons or spin–orbit coupling, but for the values that name the coupling", "program": "dft", "known_error": "In our tests HSE06 closed several narrow gaps, of up to 0.3 eV, and an optical one of 0.75 eV. A zero can also be false where the real crystal has a lower symmetry."}, "notes": ["The calculation keeps the crystal's symmetry, so it could miss a gap that needs orbitals or charges to order, or atoms to pair."], "structure": {"origin_choice": 2, "cell": {"a": 3.788, "c": 7.05}, "sites": [["Zr", "2c", 0.25, 0.25, 0.1295], ["Te", "2c", 0.25, 0.25, 0.6986]], "relaxed_in": "r²SCAN+rVV10", "starting_structure": "a calculated one from the Alexandria database"}, "values": {"band_gap_eV": 0.0, "band_gap_with_spin_orbit_eV": 0.0}, "ground_state": {"method": "r²SCAN+rVV10", "program": "dft", "energy_above_hull_meV_per_atom": 54, "band_gap_eV": 0.0, "band_gap_with_spin_orbit_eV": 0.0, "magnetic_order": "none"}, "notes_on_the_results": {"notes": ["When HSE06 is made self-consistent with spin–orbit coupling, there is still no gap.", "The remaining notes are on the crystal's structure and ground state.", "The crystal lies 54 meV per atom above another structure of this formula, a measured one (COD 1541211) in space group P-6m2."]}, "run_times": {"this_property": ["HSE06 single point with band energies (4 atoms, 144 k-points, bands at 10 k-points): 79 s on 16 vCPUs (AMD EPYC).", "r²SCAN+SOC single point with band energies (4 atoms, 294 k-points, with a search for the band edges over many further k-points): 13 s on 16 vCPUs (AMD EPYC).", "HSE06+SOC single point with band energies (4 atoms, 144 k-points, bands at 4 k-points): 2.5 min on 16 vCPUs (AMD EPYC).", "r²SCAN single point, 2 runs (4 atoms): 6 s (100 k-points) and 16 s (2,028 k-points) on 4 vCPUs (AMD EPYC).", "r²SCAN single point with band energies (4 atoms, 432 k-points, bands at 205 k-points): 13 s on 4 vCPUs (AMD EPYC).", "Together these used 67 vCPU-minutes."]}}